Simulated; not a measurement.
{"material": "amorphous SiO₂/largely crystalline HfO₂ with an oxide layer of 50% Ag and 50% Sn", "family": "dipole layers between amorphous silica and largely crystalline hafnia", "design": {"dopant": "Ag", "codopant": "Sn", "share": 50}, "added_cations_1e14_per_cm2": {"Ag": 3.63, "Sn": 3.63}, "method": "Learned potentials made this structure. NEP89 quenched the two films, and PET-MAD relaxed them, and then, with every mass set to 25 u, melted the middle of the stack at 5000 K, held it at 3200 K for 4.5 ps, cooled it to 1400 K in 9 ps and then to 100 K, and relaxed it. r²SCAN at 500 eV (PAW, Γ point, dipole correction) then relaxed it for up to 12 steps, towards 0.12 eV/Å. Atoms tagged 0 stayed where the potentials put them, and those tagged 2 moved as one body. The undoped stacks' and crystalline oxides' values were calculated beforehand in the DFT code, with the same PAW files. A threshold shift is the vacuum step of a blank, which is the same stack with a layer of HfO₂, less this stack's.", "check_against_measurements": "This method missed its check: for six elements, differences between mean shifts were 0.32 V off, where 0.25 was allowed and predicting no change gives 0.44. That supports a large change's direction, and not its size. The other quantities are unchecked. No measured shift was compared for Ag. No measured shift was compared for Sn.", "limits": "There is no silicon channel, gate metal or fixed charge, and the layer was put at the interface by hand. The potentials have no explicit long-range electrostatics. PET-MAD's energies favour large dipoles more than r²SCAN's do, so it probably exaggerates differences between layers. The slab's free faces can set its gap. The melt's height is fixed by an assumed volume for each oxide, which the added thickness mostly repeats.", "note": "This is one small glass. Its step scatters from glass to glass by 0.6 to 1.2 V, depending on the layer, so only the mean of many is a prediction. A state's shares are as the DFT code divides it among the atoms, and another division would give other shares.", "zero_of_the_shifts": "The blank only adds HfO₂ to HfO₂, which should shift nothing, yet its vacuum step lies 0.26 ± 0.05 V from that of the stack with no layer, for an unknown cause. So the zero of these shifts is unsure by about that much, and those from the blank were mostly more negative than the measured ones.", "threshold_shift_of_all_cells_V": {"mean": -0.548, "standard_error": 0.089, "cells": 108, "mean_from_the_stack_with_no_layer": -0.274}, "r2SCAN": {"vacuum_step_hafnia_less_silica_eV": -1.453, "slab_gap_eV": 2.24, "highest_filled_state_shares": {"O": 0.41, "Si": 0.01, "Hf": 0.0, "Ag": 0.57, "Sn": 0.01}, "lowest_empty_state_shares": {"O": 0.52, "Si": 0.02, "Hf": 0.03, "Ag": 0.18, "Sn": 0.24}, "threshold_shift_V": -0.169, "largest_force_left_eV_per_angstrom": 0.09, "dopants": {"Ag": {"effective_coordination_number": 2.12, "oxygen_bond_angstrom": 2.2, "share_of_its_oxygens_on_Si": 0.43, "share_of_its_oxygens_on_Hf": 0.29}, "Sn": {"effective_coordination_number": 4.42, "oxygen_bond_angstrom": 1.994, "share_of_its_oxygens_on_Si": 0.5, "share_of_its_oxygens_on_Hf": 0.31}}, "Si_O_Si_bridges": 41, "oxygens_on_one_Si": 14, "O_O_bonds": 0}, "structure_from_the_learned_potentials": {"cell_angstrom": [10.5, 10.5, 29.0], "elements": "O Si O Si O O O Si Si Si Si O O O O O O O Si O O O O O O O O Si Si O O O Si Si Si Si O O O O O Si O Si Si O O Si O O O Si Si Si O O Si O O O O O O O O O O Si Si O O Si O O O O Hf O Hf O Hf O O O O O O O Hf O O O O Hf O Hf Hf Hf Hf Hf O O O O O O O O Hf Hf O O O O O O O O Hf Hf O O Hf O Hf O O Hf O Hf O Hf O O Hf O Hf O Hf Hf O Hf O O O O O Ag Ag O O O O Sn O Sn Sn Sn O O Ag Ag", "tags": "111000110111011110001100110111010010110011110001111000000001000001000001122112111111121221121221221122221211112111222112122222222112112122121122111111111111111111", "positions_angstrom": [[4.456, 4.277, 14.953], [5.174, 2.135, 11.108], [6.285, 2.473, 9.92], [8.991, 2.382, 6.45], [5.299, 9.043, 7.349], [9.316, 6.219, 5.364], [5.51, 0.58, 11.582], [9.104, 1.085, 11.962], [4.609, 7.704, 7.932], [1.782, 4.952, 11.356], [5.511, 4.428, 16.151], [1.907, 0.026, 10.467], [9.418, 9.768, 7.712], [1.228, 2.861, 16.028], [6.927, 5.611, 9.718], [4.516, 6.853, 14.193], [4.304, 5.158, 9.665], [3.86, 3.095, 8.237], [1.38, 1.75, 6.809], [6.755, 5.609, 5.356], [2.819, 4.824, 12.525], [4.877, 7.586, 9.544], [10.026, 8.776, 5.363], [5.055, 3.831, 6.098], [5.483, 6.225, 11.781], [8.625, 1.344, 10.357], [8.08, 2.36, 7.804], [5.475, 6.146, 10.187], [10.288, 6.172, 11.27], [9.48, 7.335, 12.038], [10.437, 7.407, 7.562], [0.258, 4.79, 12.007], [5.292, 5.45, 6.03], [2.692, 6.386, 6.381], [2.757, 1.024, 9.559], [8.342, 5.941, 8.99], [1.816, 0.369, 14.554], [9.592, 5.628, 9.917], [0.071, 2.704, 6.722], [8.96, 0.892, 5.746], [1.995, 4.206, 9.923], [9.098, 0.604, 16.588], [1.387, 6.551, 10.924], [9.172, 8.825, 11.415], [9.948, 10.167, 6.213], [8.339, 5.241, 7.549], [8.464, 3.611, 5.531], [7.458, 1.611, 9.17], [7.572, 9.145, 11.407], [9.856, 10.111, 12.105], [5.259, 3.261, 12.253], [4.161, 2.634, 6.715], [5.199, 0.071, 7.864], [8.218, 5.172, 5.93], [0.951, 0.298, 6.211], [2.693, 2.35, 6.044], [10.4, 7.28, 5.931], [2.547, 5.174, 7.474], [3.906, 0.121, 8.842], [10.087, 8.731, 10.039], [8.208, 7.57, 8.831], [5.4, 6.366, 7.397], [3.919, 6.022, 5.347], [6.625, 0.3, 8.572], [1.715, 1.569, 8.372], [3.623, 2.033, 10.548], [4.995, 1.237, 6.738], [9.597, 8.398, 8.561], [3.162, 4.442, 8.802], [3.12, 7.67, 7.275], [1.366, 6.71, 5.529], [6.654, 10.2, 12.35], [2.714, 6.232, 19.731], [1.743, 9.702, 23.649], [1.744, 6.204, 23.653], [9.244, 1.698, 15.453], [3.798, 4.487, 19.496], [1.741, 2.702, 23.649], [6.505, 2.635, 18.182], [7.952, 9.688, 19.522], [3.834, 1.007, 19.516], [2.41, 8.041, 17.961], [5.845, 9.325, 16.157], [5.242, 9.718, 19.946], [10.407, 4.496, 18.068], [4.148, 4.454, 21.64], [5.248, 0.927, 18.047], [9.397, 4.46, 21.638], [2.893, 7.953, 23.225], [5.276, 7.868, 18.201], [10.268, 0.788, 17.8], [9.401, 7.952, 21.64], [2.73, 2.767, 19.623], [2.89, 0.952, 23.222], [6.668, 0.955, 21.836], [6.533, 6.185, 18.335], [0.307, 9.702, 22.12], [5.558, 6.204, 22.124], [3.822, 7.953, 19.562], [9.129, 0.924, 19.575], [9.394, 0.959, 21.637], [1.423, 4.454, 21.835], [9.434, 9.706, 23.588], [9.432, 2.707, 23.589], [0.03, 9.765, 20.007], [9.436, 6.204, 23.595], [7.987, 6.259, 19.823], [7.851, 7.73, 17.711], [1.337, 9.715, 18.415], [9.061, 7.95, 19.575], [6.672, 4.455, 21.834], [0.024, 6.271, 19.935], [10.37, 8.123, 18.047], [6.195, 5.932, 16.218], [4.144, 0.954, 21.639], [6.995, 6.204, 23.652], [4.185, 9.705, 23.597], [7.589, 4.443, 18.18], [1.191, 6.225, 18.2], [8.139, 0.954, 23.221], [8.054, 7.37, 14.728], [4.185, 6.202, 23.593], [8.144, 7.953, 23.224], [1.428, 7.953, 21.833], [2.89, 4.452, 23.223], [6.991, 2.706, 23.65], [6.675, 7.952, 21.835], [5.554, 2.705, 22.123], [6.994, 9.703, 23.65], [9.088, 4.409, 19.538], [2.726, 9.721, 19.862], [5.556, 9.703, 22.124], [2.41, 4.589, 17.888], [7.783, 0.856, 17.568], [0.305, 2.704, 22.12], [9.304, 9.652, 15.972], [8.142, 4.454, 23.223], [1.419, 0.953, 21.833], [1.294, 2.871, 18.008], [0.307, 6.205, 22.124], [5.26, 2.767, 19.906], [6.321, 9.65, 18.106], [4.15, 7.96, 21.642], [4.181, 2.704, 23.592], [7.729, 0.857, 12.808], [5.265, 6.07, 19.976], [2.34, 0.922, 18.004], [4.029, 10.378, 14.826], [2.537, 6.749, 15.208], [6.409, 3.099, 16.225], [5.037, 4.42, 17.806], [0.514, 6.598, 16.146], [5.935, 9.332, 13.487], [4.672, 5.004, 13.118], [7.973, 2.535, 19.658], [0.5, 1.834, 14.54], [9.332, 7.691, 16.192], [6.126, 7.824, 14.888], [10.151, 2.08, 12.71], [0.01, 2.605, 19.869], [2.071, 0.093, 12.525], [2.507, 8.436, 10.407]]}, "structure_after_r2SCAN": {"cell_angstrom": [10.5, 10.5, 29.0], "elements": "O Si O Si O O O Si Si Si Si O O O O O O O Si O O O O O O O O Si Si O O O Si Si Si Si O O O O O Si O Si Si O O Si O O O Si Si Si O O Si O O O O O O O O O O Si Si O O Si O O O O Hf O Hf O Hf O O O O O O O Hf O O O O Hf O Hf Hf Hf Hf Hf O O O O O O O O Hf Hf O O O O O O O O Hf Hf O O Hf O Hf O O Hf O Hf O Hf O O Hf O Hf O Hf Hf O Hf O O O O O Ag Ag O O O O Sn O Sn Sn Sn O O Ag Ag", "tags": "111000110111011110001100110111010010110011110001111000000001000001000001122112111111121221121221221122221211112111222112122222222112112122121122111111111111111111", "positions_angstrom": [[4.155, 4.056, 14.763], [5.149, 2.094, 11.026], [6.246, 2.492, 9.846], [8.991, 2.382, 6.45], [5.299, 9.043, 7.349], [9.316, 6.219, 5.364], [5.477, 0.518, 11.391], [8.993, 1.032, 11.9], [4.609, 7.704, 7.932], [1.694, 4.872, 11.298], [5.245, 4.129, 15.924], [1.897, -0.006, 10.457], [9.418, 9.768, 7.712], [1.077, 2.623, 15.82], [6.925, 5.607, 9.712], [4.242, 6.692, 14.032], [4.282, 5.15, 9.691], [3.86, 3.095, 8.237], [1.38, 1.75, 6.809], [6.755, 5.609, 5.356], [2.729, 4.629, 12.437], [4.875, 7.571, 9.548], [10.026, 8.776, 5.363], [5.055, 3.831, 6.098], [5.483, 6.148, 11.787], [8.577, 1.324, 10.31], [8.08, 2.36, 7.804], [5.474, 6.131, 10.188], [10.259, 6.153, 11.273], [9.454, 7.32, 12.038], [10.437, 7.407, 7.562], [0.182, 4.742, 11.97], [5.292, 5.45, 6.03], [2.692, 6.386, 6.381], [2.74, 1.003, 9.554], [8.342, 5.941, 8.99], [1.495, -0.004, 14.538], [9.599, 5.632, 9.895], [0.071, 2.704, 6.722], [8.96, 0.892, 5.746], [1.937, 4.187, 9.85], [8.8, 0.313, 16.321], [1.367, 6.507, 10.954], [9.15, 8.791, 11.369], [9.948, 10.167, 6.213], [8.339, 5.241, 7.549], [8.464, 3.611, 5.531], [7.43, 1.619, 9.137], [7.562, 9.106, 11.239], [9.784, 10.08, 12.092], [5.287, 3.181, 12.199], [4.161, 2.634, 6.715], [5.199, 0.071, 7.864], [8.218, 5.172, 5.93], [0.951, 0.298, 6.211], [2.693, 2.35, 6.044], [10.4, 7.28, 5.931], [2.547, 5.174, 7.474], [3.906, 0.121, 8.842], [10.118, 8.694, 10.034], [8.208, 7.57, 8.831], [5.4, 6.366, 7.397], [3.919, 6.022, 5.347], [6.625, 0.3, 8.572], [1.715, 1.569, 8.372], [3.581, 2.04, 10.523], [4.995, 1.237, 6.738], [9.597, 8.398, 8.561], [3.162, 4.442, 8.802], [3.12, 7.67, 7.275], [1.366, 6.71, 5.529], [6.576, 10.106, 12.171], [2.377, 5.942, 19.474], [1.395, 9.393, 23.372], [1.396, 5.896, 23.377], [9.033, 1.467, 15.264], [3.484, 4.198, 19.232], [1.393, 2.393, 23.373], [6.192, 2.321, 17.928], [7.625, 9.385, 19.27], [3.514, 0.697, 19.247], [2.1, 7.73, 17.678], [5.478, 9.108, 15.895], [4.916, 9.412, 19.674], [10.093, 4.187, 17.797], [3.8, 4.146, 21.363], [4.932, 0.615, 17.786], [9.049, 4.151, 21.362], [2.545, 7.644, 22.948], [4.963, 7.574, 17.92], [9.966, 0.44, 17.537], [9.053, 7.643, 21.364], [2.415, 2.465, 19.37], [2.542, 0.644, 22.946], [6.32, 0.646, 21.56], [6.222, 5.892, 18.045], [-0.041, 9.394, 21.843], [5.21, 5.895, 21.848], [3.5, 7.638, 19.28], [8.812, 0.61, 19.299], [9.046, 0.65, 21.36], [1.075, 4.146, 21.558], [9.086, 9.398, 23.311], [9.084, 2.398, 23.313], [-0.292, 9.45, 19.736], [9.088, 5.895, 23.319], [7.665, 5.969, 19.533], [7.528, 7.469, 17.432], [1.029, 9.405, 18.143], [8.746, 7.653, 19.298], [6.324, 4.147, 21.557], [-0.305, 5.982, 19.647], [10.042, 7.846, 17.759], [5.98, 5.594, 15.972], [3.796, 0.645, 21.363], [6.647, 5.895, 23.376], [3.837, 9.396, 23.321], [7.272, 4.127, 17.936], [0.875, 5.918, 17.922], [7.791, 0.646, 22.945], [7.752, 7.108, 14.455], [3.837, 5.893, 23.316], [7.796, 7.644, 22.947], [1.08, 7.645, 21.557], [2.542, 4.143, 22.947], [6.643, 2.397, 23.374], [6.327, 7.644, 21.559], [5.206, 2.396, 21.847], [6.646, 9.394, 23.374], [8.764, 4.103, 19.261], [2.405, 9.405, 19.591], [5.208, 9.394, 21.848], [2.103, 4.304, 17.651], [7.486, 0.554, 17.303], [-0.043, 2.396, 21.844], [8.945, 9.378, 15.652], [7.794, 4.146, 22.946], [1.071, 0.645, 21.556], [1.003, 2.58, 17.792], [-0.041, 5.896, 21.847], [4.932, 2.458, 19.642], [6.012, 9.344, 17.861], [3.802, 7.651, 21.366], [3.833, 2.395, 23.315], [7.616, 0.752, 12.723], [4.932, 5.775, 19.695], [2.037, 0.613, 17.746], [3.533, 10.03, 15.216], [2.23, 6.557, 14.943], [6.099, 2.77, 15.981], [4.733, 4.122, 17.556], [0.21, 6.335, 15.876], [5.807, 9.156, 13.187], [4.563, 4.864, 13.004], [7.655, 2.217, 19.398], [0.313, 1.583, 14.398], [9.02, 7.423, 15.919], [5.872, 7.7, 14.545], [10.018, 2.056, 12.624], [-0.311, 2.29, 19.596], [1.991, -0.091, 12.517], [2.528, 8.392, 10.504]]}, "run_times": ["melt and quench of 2 cells with the learned potential PET-MAD, 64 runs (162 atoms): 2,588 to 4,811 s each on 4 vCPUs (AMD EPYC, Intel Xeon).", "r²SCAN relaxation, 127 runs (162 atoms): 123 to 1,212 s each on 16 vCPUs (AMD EPYC, Intel Xeon).", "HSE06 single point, 3 runs (162 atoms): 427 to 565 s each on 16 vCPUs (AMD EPYC)."]}